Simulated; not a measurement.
{"formula": "Rb4AmF10", "space_group": "C2/m", "property": "effective masses", "method": {"name": "r²SCAN without spin–orbit coupling or phonons, as the bare bands' conductivity masses, averaged over each edge's carriers at 300 K", "program": "The DFT code and BoltzTraP2 26.3.1"}, "notes": ["A carrier's mass is the harmonic mean over directions.", "The distance to the next band is the least at one k-point, among the states within 0.1 eV of the edge.", "A density-of-states mass is that of one band with both spins which would hold as many carriers.", "The moments are held in their order, which a real crystal may have lost at 300 K. Another order, even of nearly the same energy, can halve or double a heavy mass.", "Values are capped at 50 mₑ. A heavier mass is only rough, and the interpolation's noise can make it far too light.", "In reality an actinide's 5f bands are much changed by spin–orbit coupling and by correlation, which are left out, so the figures for any edge that is made of them are only a rough guide.", "Coordinates of k are in the reciprocal axes of the conventional cell.", "The remaining notes are on the crystal's structure and ground state.", "Nearly all the compounds of Am from which the hull is built are copies of like elements' compounds, so a missing competing phase is likelier than usual.", "A partly filled 5f shell has several states in r²SCAN, and a calculation can end in one that is up to 0.1 eV per atom above the lowest, with another gap and another ranking of the magnetic orders. An order of the 5f electrons can distort a crystal far more here than it really does: in our tests it strained a cubic one by 3.5%. In our tests against measurement, r²SCAN bound trivalent americium too weakly, by about 0.8 eV for each Am atom, and tetravalent by 0.4. So it can make americium divalent where it really isn't.", "r²SCAN puts the filled 5f levels of americium too high and the empty ones too low, so the real gap may be much wider than r²SCAN's, as it was by 1.5 to 2 eV in our tests of three dioxides.", "r²SCAN can choose the wrong magnetic order, or give one to a crystal that really has none."], "caution": "Some of these results are doubtful; see the notes after them.", "values": {"electron_mass_mₑ": "over 50", "electron_masses_by_direction_mₑ": {"along b": "over 50", "along a": "over 50", "normal to the ab plane": "over 50"}, "electron_density_of_states_mass_mₑ": 16, "effective_density_of_conduction_states_at_300_K_per_cm3": 1.6e+21, "conduction_bottom_at": "zone-boundary point k = (1, 0, −0.5)", "distance_to_the_next_conduction_band_of_its_spin_eV": 0.0, "distance_to_the_conduction_bottom_of_the_other_spin_eV": 0.34, "hole_mass_mₑ": 36, "hole_masses_by_direction_mₑ": {"at 2° from the normal to the ab plane": 17, "along b": 45, "at 2° from a": "over 50"}, "hole_density_of_states_mass_mₑ": 15, "effective_density_of_valence_states_at_300_K_per_cm3": 1.5e+21, "valence_top_at": "near k = (1, 0.27, −0.5)", "distance_to_the_next_valence_band_of_its_spin_eV": 0.48, "distance_to_the_valence_top_of_the_other_spin_eV": 0.6}, "structure": {"cell": {"a": 13.862, "b": 5.976, "c": 9.757, "beta": 133.09}, "sites": [["Rb", "4i", 0.2225, 0, 0.8374], ["Rb", "4i", 0.3907, 0, 0.5902], ["Am", "2a", 0, 0, 0], ["F", "4h", 0, 0.1675, 0.5], ["F", "8j", 0.0735, 0.2087, 0.9054], ["F", "8j", 0.1604, 0.2068, 0.2384]], "relaxed_in": "r²SCAN", "starting_structure": "a guess, made by putting other elements into another crystal's structure, with its cell estimated from like compounds, by learned potentials and a fit to DFT's volumes"}, "ground_state": {"method": "r²SCAN", "program": "dft", "energy_above_hull_meV_per_atom": 20, "magnetic_order": "ferromagnetic", "kind_of_order_is_decided_in_this_method": false}, "notes_on_the_results": {"notes": ["Electrons, whose edge lies at the zone-boundary point k = (1, 0, −0.5): 53 mₑ along b, 64 along a and 560 normal to the ab plane, with a harmonic mean of 83. Their density-of-states mass, that of one band with both spins which would hold as many carriers as all their valleys do, is 16.0 mₑ. At the edge's own wavevector, the next band of its spin lies 0.07 eV higher. Among the states within 0.1 eV of the edge, that vertical distance falls to zero. The other spin's edge lies about 0.34 eV higher.", "The valence band comes within 0.02 eV of its top at the zone-boundary point k = (1, 0, −0.5) too.", "Holes, whose edge lies at a point near k = (1, 0.27, −0.5): 16.8 mₑ at 2° from the normal to the ab plane, 45.4 along b and 430 at 2° from a, with a harmonic mean of 35.8. Their band comes within 0.02 eV of that edge at the zone-boundary point k = (1, 0, −0.5), where the gap counts as direct. Their density-of-states mass, that of one band with both spins which would hold as many carriers as all their valleys do, is 15.4 mₑ. At the edge's own wavevector, the next band of its spin lies 0.56 eV lower. Among the states within 0.1 eV of the edge, that vertical distance falls to about 0.48 eV. The other spin's edge lies about 0.60 eV lower.", "The gap of these bands, 1.03 eV, is well under HSE06's, 2.53, so their edges may be other states than the real ones, or have other shapes.", "The remaining notes are on the crystal's structure and ground state.", "The crystal's relaxation began in space group I4/m with 15 atoms in the primitive cell, and didn't keep that symmetry.", "The ground state's moments on americium are the spins alone, without the orbital moments that spin–orbit coupling brings. The real moments on americium, and their order, may be quite different, or they may vanish.", "The magnetic order is undecided, since the lowest states are too close to rank with confidence."], "on_the_method": {"known_error": "We have no test on magnets or on bands as narrow as its electrons' and holes', whose masses depend strongly on the functional, and whose real carriers often hop as small polarons."}}, "run_times": {"this_property": ["r²SCAN single point with band energies, 4 runs (15 atoms, 160 k-points, spin-polarised): from 46 s (bands at 55 k-points) to 2.2 min (bands at 320 k-points) on 16 vCPUs (Intel Xeon), summing to 5.8 min.", "BoltzTraP2, band interpolation and Boltzmann transport (15 atoms, 4 bands, 82 irreducible k-points): 3 s on 4 vCPUs (AMD EPYC).", "Together these used 93 vCPU-minutes."]}}